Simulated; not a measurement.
{"formula": "Ba2NiTe3O12", "space_group": "R-3m", "property": "effective masses", "method": {"name": "r²SCAN+U without spin–orbit coupling or phonons, as the bare bands' conductivity masses, averaged over each edge's carriers at 300 K", "program": "The DFT code and BoltzTraP2 26.3.1"}, "notes": ["A carrier's mass is the harmonic mean over directions.", "The distance to the next band is the least at one k-point, among the states within 0.1 eV of the edge.", "The masses are averaged over magnetic domains.", "The moments are held in their order, which a real crystal may have lost at 300 K. Another order, even of nearly the same energy, can halve or double a heavy mass.", "These masses can depend strongly on the U, and with the same U two codes differed by a quarter in one of our tests. Real carriers in such a crystal may hop as small polarons, which are left out.", "The remaining notes are on the crystal's structure and ground state.", "In our tests on oxides of divalent Mn or Ni, the gap in r²SCAN with a U was mostly too narrow, by up to 1.8 eV.", "r²SCAN+U can choose the wrong magnetic order, or give one to a crystal that really has none."], "caution": "Some of these results are doubtful; see the notes after them.", "structure": {"cell": {"a": 7.278, "c": 16.966}, "sites": [["Ba", "6c", 0, 0, 0.356], ["Ni", "3a", 0, 0, 0], ["Te", "9d", 0.5, 0, 0.5], ["O", "18h", 0.1315, 0.8685, 0.1904], ["O", "18h", 0.1406, 0.8594, 0.9409]], "relaxed_in": "r²SCAN+U (U = 2.4 eV on Ni)", "starting_structure": "a calculated one from the Alexandria database"}, "values": {"electron_mass_mₑ": 0.43, "electron_masses_by_direction_mₑ": {"in the ab plane": 0.44, "along c": 0.41}, "electron_density_of_states_mass_mₑ": 0.42, "effective_density_of_conduction_states_at_300_K_per_cm3": 6.7e+18, "distance_to_the_next_conduction_band_of_its_spin_eV": 1.06, "hole_mass_mₑ": 3.4, "hole_masses_by_direction_mₑ": {"in the ab plane": 3.9, "along c": 2.7}, "hole_density_of_states_mass_mₑ": 3.4, "effective_density_of_valence_states_at_300_K_per_cm3": 1.6e+20, "distance_to_the_next_valence_band_of_its_spin_eV": 0.02}, "ground_state": {"method": "r²SCAN+U", "program": "dft", "energy_above_hull_meV_per_atom": 52, "magnetic_order": "antiferromagnetic", "kind_of_order_is_decided_in_this_method": false}, "notes_on_the_results": {"notes": ["The magnetic cell is twice as large as the crystal's primitive cell. That folds the bands, so the next band can be the same one, brought from another wavevector.", "The remaining notes are on the crystal's structure and ground state.", "The magnetic order is undecided, since the lowest states are too close to rank with confidence. The spins lie 7.0 Å or more apart and hardly couple, so they would be paramagnetic at all but the lowest temperatures.", "The gap depends on the order: in r²SCAN+U and on the same k-points, another state, with a net moment of 2.0 μB per formula unit, has a gap that is 0.10 eV narrower."], "on_the_method": {"known_error": "We have no test on magnets or on bands as narrow as its holes', whose masses depend strongly on the functional and the U, and whose real carriers often hop as small polarons."}}, "run_times": {"this_property": ["r²SCAN+U single point with band energies, 6 runs (36 atoms, 108 k-points, spin-polarised): from 50 s (bands at 34 k-points) to 4.1 min (bands at 177 k-points) on 16 vCPUs (AMD EPYC), summing to 14 min.", "BoltzTraP2, band interpolation and Boltzmann transport (36 atoms, 10 bands, 381 irreducible k-points): 12 s on 4 vCPUs (Intel Xeon).", "Together these used 3.8 vCPU-hours."]}}